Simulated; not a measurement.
{"formula": "TaON", "space_group": "C2/m", "property": "point defect", "of": {"defect": "N vacancy", "site": ["N", "4i", 0.0543, 0, 0.863]}, "method": {"name": "r²SCAN supercell at one k-point, searched from several starting structures in PBEsol, corrected for its size, and set against HSE06's band edges", "program": "VASP 6.6.1, with our DFT code for the band edges and the permittivity, and pydefect 0.10.1 for the correction", "known_error": "Seven anion vacancies' levels were 0.6 eV from measured ones on average; formation energies were 0.5 eV off for Schottky and Frenkel pairs, nearly all in halides, and a like calculation of neutral oxygen vacancies was 0.8 eV off."}, "notes": ["In such a compound of Ta, HSE06's gap may be too wide as well as too narrow, and the levels' depths err with it. The edges' error also passes into the formation energies of charged states, and of those with a shallow or localised carrier.", "The remaining notes are on the crystal's structure and ground state.", "A real form can lie above another if it is made at high pressure or temperature. DFT can also misrank two forms, as r²SCAN puts rutile above anatase, and hcp Co above bcc.", "The gap in r²SCAN is typically 20 to 30% too narrow, by our tests."], "caution": "Some of these results are doubtful; see the notes after them.", "structure": {"cell": {"a": 13.063, "b": 3.857, "c": 6.722, "beta": 107.68}, "sites": [["Ta", "4i", 0.1023, 0, 0.2078], ["Ta", "4i", 0.1885, 0, 0.8049], ["O", "4i", 0.1403, 0, 0.5065], ["O", "4i", 0.3649, 0, 0.7892], ["N", "4i", 0.0543, 0, 0.863], ["N", "4i", 0.2586, 0, 0.1476]], "relaxed_in": "r²SCAN", "starting_structure": "a measured one from the Crystallography Open Database"}, "values": {"host_band_gap_eV": 3.38, "stable_charges": [3, 1], "further_charges_may_be_stable": true, "transition_levels": [{"charges": "+3/+1", "above_valence_band_eV": 2.41, "below_conduction_band_eV": 0.96}], "formation_energy_with_fermi_level_at_valence_band_top_eV": {"+3": -4.88, "+2": -2.45, "+1": -0.06}, "formation_energy_with_fermi_level_in_mid_gap_eV": 0.18, "growth_for_these_energies": {"favours_the_defect": "most", "chemical_potentials_from_elements_at_0_K_eV": {"N": -1.11}, "in_equilibrium_with": ["solid Ta₃O₆N from the Materials Project", "solid TaN from the Materials Project"]}, "opposite_growth": {"chemical_potentials_from_elements_at_0_K_eV": {"N": -1.03}, "in_equilibrium_with": ["N₂ gas at 1000 K and 1 bar"], "adds_to_formation_energy_eV": 0.08}, "capture_of_a_carrier": {"charge_before": 1, "captures": "hole", "zero_phonon_line_eV": 2.39, "relaxation_energy_eV": 0.85, "mean_phonon_energy_meV": 51, "huang_rhys_factor": 16.9, "classical_barrier_to_nonradiative_capture_eV": 0.69, "emission_peak_if_radiative_eV": 1.54, "emission_width_at_300_K_eV": 0.56}}, "ground_state": {"method": "r²SCAN", "program": "our DFT code", "energy_above_hull_meV_per_atom": 42, "magnetic_order": "none"}, "notes_on_the_results": {"notes": ["Charges from +3 to +1 were calculated, in a supercell of 72 atoms whose images lie 9.7 Å apart. There, at one mean-value k-point, away from Γ, VASP relaxed seven defect structures with PBEsol, and then, with r²SCAN, the best at each charge that the defect held. A relaxation stops, often at its first step in the second functional, once it is predicted to gain under 4 meV more in the first or 8 meV in the second, and that gain is counted. One that runs out of steps may have up to 50 meV left. The size correction (after Kumagai and Oba) uses a static permittivity of 31 to 41 by axis. Of two sites it is on the one that is lowest at a charge of +3, by 0.47 eV in PBEsol. Its other charges were started only there, and on another site its levels may differ.", "Aligned by the mean electrostatic potential, HSE06's valence-band top lies 0.51 eV below r²SCAN's, and its conduction-band bottom 0.24 eV above r²SCAN's, whose gap is 2.63 eV with the supercell's settings. These values leave out spin–orbit coupling, which hardly changes the ground state's gap. Unless it is said below, a deep level stays put while those edges move, so its depth changes by that edge's shift.", "The level (+3/+1) takes more than one electron at once, but there the charge +2 lies 0.02 eV higher, so near that a negative U isn't shown. It isn't known whether the defect can turn negative.", "At a charge of +3, its 3 nearest Ta (at first 1.91 to 2.21 Å away) move by 0.2 to 0.4 Å outwards. At a charge of +1, its 3 nearest Ta (at first 1.91 to 2.21 Å away) move about 0.05 Å outwards.", "At a charge of +1 the defect can capture a hole from the valence-band top, which frees 2.39 eV. The atoms then move, by 3.7 amu^½ Å in mass-weighted distance, and give 0.85 eV to phonons, so the emission peaks at 1.54 eV. Of that relaxation, 0.24 eV is the correction for the cell's size, mostly for the ions' polarisation beyond it. The motion and its forces are only those within the cell. By the forces that set off that motion, the phonons' mean energy is 51 meV, and so the Huang–Rhys factor is 17. That makes the band 0.49 eV wide at half its height in the cold, and 0.56 eV at 300 K. The two states' parabolas cross 0.69 eV up, which is the classical barrier to capture without light. Any error in HSE06's gap passes into these energies. This capture is at the level (+2/+1), 2.39 eV above the valence-band top and 0.98 eV below the conduction-band bottom. That isn't among the levels above, since the state at a charge of +2 misses being stable by 0.02 eV where it comes nearest. In that state, with one unpaired electron and 47% of the atoms' spin on two Ta, its 3 nearest Ta (at first 1.91 to 2.21 Å away) move about 0.2 Å outwards. Stiff modes rule the phonons' mean energy, so the Huang–Rhys factor is a lower bound. The hole is taken from its band's edge, though by this method it first traps itself in this crystal, by perhaps 0.16 eV, which would lower the zero-phonon line by as much. In our tests in GaN, this method's emission peaks were 0.15 to 0.9 eV too low.", "These further numbers aren't settled. With a calculated band mass of 1.2 free-electron masses, a hydrogen-like model would bind the electron at a charge of 0 by roughly 0.014 eV.", "With the Fermi level at the valence-band top, O on N's site and a distant vacancy of O together cost 1.1 eV less, so there this vacancy may turn into such a pair. A separate search, for the crystal's doping limits, found this defect lower, with a formation energy at the valence-band top of −0.58 eV at a charge of +1, though perhaps on another site. So a stable charge or a level may be missing or wrong here. No charge more negative than +1 was calculated. The defect may rearrange again to take more carriers, so which of those are stable isn't known.", "These numbers aren't settled, and are only for information. With the Fermi level at the valence-band top, the formation energy came out at 3.31 eV or less at a charge of 0. A bound isn't a run's energy, but that of the next charge with a weakly bound carrier added.", "N₂ and O₂ are taken as no richer than at 1000 K and 1 bar, and all else is at 0 K. With the Fermi level less than 1.63 eV above the valence-band top its energy is below zero, so it would form until it had pushed the Fermi level back.", "The remaining notes are on the crystal's structure and ground state.", "The crystal lies 42 meV per atom above another structure of this formula, a measured one (COD 1525454) in space group P2_1/c."]}, "run_times": {"this_property": ["Our DFT code, r²SCAN single point (12 atoms, 72 k-points): 8 s on 4 vCPUs (AMD EPYC).", "Our DFT code, HSE06 single point with band energies (12 atoms, 72 k-points, bands at 7 k-points): 78 s on 16 vCPUs (AMD EPYC).", "Our DFT code, r²SCAN single point with band energies (12 atoms, 135 k-points, bands at 4 k-points): 10 s on 4 vCPUs (AMD EPYC).", "Our DFT code, r²SCAN DFPT Γ-point phonons, permittivity and Born charges with their ground state (12 atoms, 96 k-points, further k-points of its own for the field's response): 35 s on 16 vCPUs (AMD EPYC).", "pydefect, finite-size charge corrections, 12 runs: 2 to 3 s each on 4 vCPUs, summing to 26 s.", "Its runs, timed or not, include those on the perfect crystal, and any on an element, but not those behind its hull of competing phases."]}}